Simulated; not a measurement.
{"formula": "PbAlIO6", "space_group": "P312", "property": "band gap under pressure", "method": {"name": "r²SCAN, from cells of slightly less and more volume with the shape and atoms relaxed, at 0 K", "program": "dft", "known_error": "In our tests of r²SCAN on nine mostly stiff crystals without moments, the gap's dE/d ln V was on average 1.0 eV from the measured one and its dE/dP 7 meV per GPa, though a soft crystal's error per GPa can be many times that."}, "notes": ["The slopes leave out spin–orbit coupling, which can change them.", "The remaining notes are on the crystal's structure and ground state.", "The gap in r²SCAN is typically 20 to 30% too narrow, by our tests."], "values": {"gap_slope_with_pressure_meV_per_GPa": -21.9, "gap_slope_with_log_volume_eV": 2.3, "least_direct_gap_slope_with_log_volume_eV": 2.09, "hydrostatic_bulk_modulus_GPa": 105}, "structure": {"cell": {"a": 5.055, "c": 5.474}, "sites": [["Pb", "1a", 0, 0, 0], ["Al", "1d", "1/3", "2/3", 0.5], ["I", "1f", "2/3", "1/3", 0.5], ["O", "6l", 0.3836, 0.0038, 0.6933]], "relaxed_in": "r²SCAN", "starting_structure": "a calculated one from the Alexandria database"}, "ground_state": {"method": "r²SCAN", "program": "dft", "energy_above_hull_meV_per_atom": 0, "band_gap_eV": 2.5, "band_gap_with_spin_orbit_eV": 2.42, "magnetic_order": "none"}, "notes_on_the_results": {"notes": ["With 2% less and more volume (steps of 0.02 in ln V), and the shape and atoms relaxed, the pressure changes by +2.21 and −2.01 GPa, which is a bulk modulus of 105 GPa. Each 1% of volume changes a by 0.20% and c by 0.59%.", "The r²SCAN gap changes by −49 meV when squeezed and by +43 meV when stretched, so dE/d ln V is 2.30 eV and dE/dP is −21.9 meV per GPa.", "The least direct gap changes by −44 meV when squeezed and by +40 meV when stretched, so its dE/d ln V is 2.09 eV and its dE/dP is −19.9 meV per GPa."]}, "run_times": {"this_property": ["r²SCAN relaxation in a fixed cell, 5 runs (9 atoms, 448 k-points): from 4 s (2 steps) to 21 s (4 steps) on 16 vCPUs, summing to 42 s.", "r²SCAN single point with band energies, 3 runs (9 atoms, 81 k-points, bands at 37 k-points): 10 to 13 s each on 4 vCPUs (Intel Xeon), summing to 35 s.", "Together these used 14 vCPU-minutes."]}}